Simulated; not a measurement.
{"formula": "Ba2CaTe3", "space_group": "P-3m1", "property": "point defect", "of": {"defect": "interstitial Ba"}, "method": {"name": "DD-RSH-CAM supercell at one k-point, with the atoms held where r²SCAN+rVV10 left them after a search in PBEsol, and corrected for its size", "program": "VASP 6.6.1, with our DFT code for the band gap and the permittivities, and pydefect 0.10.1 for the correction"}, "notes": ["Charges from +2 to −2 were calculated, in a supercell of 48 atoms whose images lie 9.6 Å apart. There, at one mean-value k-point, away from Γ, VASP relaxed twelve defect structures with PBEsol, and then, with r²SCAN+rVV10, the best at each charge that the defect held. A relaxation stops, often at its first step in the second functional, once it is predicted to gain under 4 meV more in the first or 8 meV in the second, and that gain is counted. One that runs out of steps may have up to 50 meV left. The size correction (after Kumagai and Oba) uses a static permittivity of 11.4 to 11.5 by axis.", "VASP then ran DD-RSH-CAM on six of the defect's structures and on the perfect cell, with the atoms held. Those are the states that were stable in r²SCAN or might become so, and the hybrid hasn't tested any other charge. The valence-band top is the perfect cell's highest level, moved by r²SCAN's step from its k-point to the true top, and the gap of 2.6 eV is DD-RSH-CAM's by our DFT code. These values leave out spin–orbit coupling, which narrows the ground state's gap by 0.24 eV. DD-RSH-CAM's share of exact exchange falls from 100% at short range to 18% at long range, which is the inverse of the crystal's electronic permittivity, and is half way between at 0.4 Å.", "The exact exchange is cut off at 7.7 Å, the radius of a sphere of the supercell's volume, but the nearest images lie only 9.6 Å apart. A bond's or an ion's electrons spread over an Å or two, so they partly exchange with their own copies, which lowers the valence band, and can put a level in DD-RSH-CAM too high in the gap by perhaps 0.2 eV.", "Only its likeliest places were calculated, so a lower one may have been missed.", "The remaining notes are on the crystal's structure and ground state.", "The gap in r²SCAN+rVV10 is typically 20 to 30% too narrow, by our tests.", "With spin–orbit coupling a gap in r²SCAN+rVV10 is usually too narrow, so it needn't be nearer the real one than the gap without."], "caution": "Some of these results are doubtful; see the notes after them.", "values": {"stable_charges": null, "transition_levels": null}, "structure": {"cell": {"a": 4.797, "c": 11.804}, "sites": [["Ba", "2d", "1/3", "2/3", 0.3227], ["Ca", "1a", 0, 0, 0], ["Te", "1b", 0, 0, 0.5], ["Te", "2d", "1/3", "2/3", 0.8551]], "relaxed_in": "r²SCAN+rVV10", "starting_structure": "a calculated one from the Open Quantum Materials Database"}, "ground_state": {"method": "r²SCAN+rVV10", "program": "our DFT code", "energy_above_hull_meV_per_atom": 24, "magnetic_order": "none"}, "notes_on_the_results": {"notes": ["Its levels in DD-RSH-CAM aren't settled, since the exact exchange reaches too far for a supercell of this shape.", "Counting from the valence-band top, the study from r²SCAN+rVV10's energies, in HSE06's gap of 2.2 eV, has (+2/+1) at 1.67 eV; (+1/0) unsettled at 1.99 eV; (0/−1) at 2.14 eV. That puts (+2/+1) 0.51 eV and (0/−1) 0.03 eV below HSE06's conduction-band bottom. That study's energy at a charge of +1 isn't plain r²SCAN's, whose self-interaction tends to spread a carrier. The trapped electron's energy is taken from its orbital, as calculated in the same structure without that carrier. Not all of that study's levels are settled.", "These further numbers aren't settled. By DD-RSH-CAM's own states, at +2, +1, 0, −1 and −2, (+2/+1) lies 0.55 eV below the conduction-band bottom, and (+1/0) lies 0.25 eV below the conduction-band bottom."], "on_the_method": {"known_error": "This sort of defect wasn't checked systematically, but donors' levels deeper than 0.1 eV were 0.4 eV from measured ones on average, and anion vacancies' 0.2 eV."}}, "run_times": {"this_property": ["Our DFT code, r²SCAN DFPT permittivity and Born charges with their ground state (6 atoms, 72 k-points, further k-points of its own for the field's response): 33 s on 4 vCPUs (Intel Xeon).", "Our DFT code, RPA@r²SCAN dielectric matrix at one q-point with its ground state (6 atoms, 4 k-points, 981 empty bands, 150 eV screening cutoff): 17 s on 16 vCPUs (Intel Xeon).", "Our DFT code, DD-RSH-CAM single point (6 atoms, 50 k-points): 50 s on 16 vCPUs (Intel Xeon).", "Our DFT code, DD-RSH-CAM's screened stand-in single point with band energies (6 atoms, 50 k-points, bands at 1 k-point): 78 s on 16 vCPUs (Intel Xeon).", "Our DFT code, r²SCAN single point, 2 runs (6 atoms): 6 s (50 k-points) and 13 s (243 k-points) on 4 vCPUs (AMD EPYC).", "Our DFT code, r²SCAN single point with band energies, 2 runs (6 atoms, 50 k-points): 10 s (bands at 20 k-points) and 15 s (bands at 52 k-points) on 4 vCPUs (AMD EPYC).", "Our DFT code, HSE06 single point with band energies (6 atoms, 50 k-points, bands at 1 k-point): 29 s on 16 vCPUs (AMD EPYC).", "Our DFT code, r²SCAN single point with band energies (6 atoms, 72 k-points, bands at 4 k-points): 6 s on 4 vCPUs (AMD EPYC).", "Our DFT code, r²SCAN DFPT Γ-point phonons, permittivity and Born charges with their ground state (6 atoms, 72 k-points, further k-points of its own for the field's response): 21 s on 16 vCPUs (AMD EPYC).", "pydefect, finite-size charge corrections, 25 runs: 2 to 6 s each on 4 vCPUs (AMD EPYC), summing to 74 s.", "Its runs, timed or not, include those on the perfect crystal, and the semilocal search for the defect's structures."]}}